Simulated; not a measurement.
{"fragment": "ScCl3", "formula": "ScCl3", "covered_by": "C2H5*, 6 in the cell, or 5.2 a nm²", "face": "Al₃Sc(111)", "about": "Part of a network of reactions for the thermal atomic layer deposition of Al3Sc on itself. The slab was cut from the crystal at rev-vdW-DF2's lattice (a = 4.094 Å), and is 7.3 Å thick, with its lowest 50% of atoms held and Al and Sc outermost. In rev-vdW-DF2 it had the lowest surface energy of 9 endings of 5 low-index faces that aren't polar, each in its smallest cell, at chemical potentials midway between those of the film's equilibria with its two neighbouring solids. In rev-vdW-DF2's tests of this slab with Cl, CO and an adatom, a finer k-mesh than the energies' moved an energy of adsorption by up to 0.03 eV (2.3%), a wider cell (where the site was the same) by 0.04 eV (2.8%), and more held layers by 0.11 eV (7.6%), where the percentages are of those energies' mean size.", "method": "Plane-wave PAW DFT in our DFT code. rev-vdW-DF2 made the structures and vibrations, from starts that learned potentials proposed, and r²SCAN+rVV10, optB88-vdW and RPBE are single points on those structures. optB88-vdW is close kin to rev-vdW-DF2, so their agreement shows little. RPBE has no dispersion, so it binds large fragments too weakly, to the slab and to each other. A star marks what is adsorbed. Energies are electronic, with no zero-point energy unless they say so. PET-MAD ran with D3 dispersion. The slab is Al48Sc16, with its lowest 32 atoms held, in a cell of 1.16 nm² by 25 Å, with a dipole correction. Its k-mesh is 2×2 shifted for structures and 3×3 shifted for energies, which are extrapolated from a Gaussian smearing of 0.2 eV. Each energy had a search for lower electronic states. rev-vdW-DF2's also tested for a magnet, and the other methods have spin only where it found one. In a bond or a structure the slab's atoms are marked (s) and the layer's (l), and z is from the slab's highest atom under the layer alone. Atoms count as bonded within 1.22 times the sum of their covalent radii plus 0.1 Å, and hollows of different stacking aren't told apart. Wavenumbers are with the slab held still, so by the reduced mass the stretch of a bond to one of its atoms is too low, by up to about half where that atom is much the lighter. The layer is held still too, so the stretch of a heavy atom's bond to one of its light atoms can be several times too low. The layer's copies are spectators, and whatever the equation names is added to them. Every structure has that same count, which stay whole on the slab but are arranged anew, and its energy is taken against the layer alone, as its own search arranged it, which needn't be the lowest way. What is added can squeeze the spectators into the rest of a small cell, which can cost more than on a wide face at this coverage. Only a metal atom that is added, bare or in a complex, may bond to spectators, and not if one of its ligands is their like. Any other bond to one counts as another species, and so as another step. Whether such a layer would form, or last at a process's temperature, isn't tested here.", "the_layer_alone_in_rev-vdW-DF2": {"copies_by_their_bonds": {"C to 1 Al and 1 Sc; H to 1 Sc": 3, "C to 1 Al and 1 Sc; C to 1 Sc; H to 1 Sc": 2, "C to 1 Al and 1 Sc": 1}}, "known_errors": ["Against 9 binding energies of H, O and small molecules on Ru, Rh and Ir, derived from measurements, the mean absolute error was 0.33 eV (29% of the mean size) in rev-vdW-DF2, 0.49 (43%) in r²SCAN+rVV10, 0.33 (29%) in optB88-vdW and 0.29 (25%) in RPBE. In rev-vdW-DF2, all of them were too strong. RPBE's error is mostly that of NH₃ and two alkanes, which it binds too weakly or not at all. In rev-vdW-DF2, 7 differences between them of over 0.2 eV (0.61 on average) were 25% off, and 100% had the right sign. So rev-vdW-DF2 missed our pass mark (0.2 eV and 25%, with differences under 50% off and 85% right in sign). Trends between faces are barely tested. No measured case had a halogen, a precursor or a large ligand, or was on Mo or a compound.", "In all 26 whole reactions that were checked against tabulated enthalpies (of metal halides, carbonyls and RuO₄), all four methods put the way from the gaseous precursor to the film too far uphill, by a mean 1.6 to 1.9 eV a molecule (47% to 57% of the mean size). Their spread doesn't show this error, and how it's shared among the steps is unknown.", "That check is of clean faces. Among spectators only two values were checked, water's binding among O on Ru and CO's barrier to burning among O on Rh (with 0.44 of a layer, against the measured 0.5), and the mean absolute error was 0.18 eV (20% of the mean size) in rev-vdW-DF2, 0.33 (37%) in r²SCAN+rVV10, 0.18 (21%) in optB88-vdW and 0.27 (30%) in RPBE. These are too few for a pass.", "A lower arrangement may exist. A fragment that is no step's reactant has seldom had such a start.", "Of 161 random states and tops on covered faces, a search twice as long from another seed found one lower by over 0.1 eV for 29 (18%), by 1.12 eV at most, and only a higher one for 25. It found one for 1 of the 2 that had none.", "In 14 random cases with no spin in the narrower cells, VASP's r²SCAN+rVV10 gave the saddles' heights over their two ends within 0.008 eV of this program's on average (1.0% of their mean size), and 0.04 eV at worst."], "search": "The learned potential PET-MAD relaxed 56 starts, and then 40 changes to the lowest. The starts brought the free molecule down onto the layer or into a hole in it, or took its poses from the clean face, so a lower form may lie behind a barrier. Some were set aside, as one of the slab's atoms left its site (1 start). Another learned potential relaxed the lowest again. DFT relaxed 5 of the proposed structures.", "reaction": "ScCl3(g) → ScCl3*", "its_energy_eV": {"covered": {"rev-vdW-DF2": -1.23, "r²SCAN+rVV10": -1.35, "optB88-vdW": -1.38, "RPBE": -0.14, "range": "1.24 eV, 121% of their mean size (0.15 eV without RPBE)", "signs": "agree"}, "clean": {"rev-vdW-DF2": -2.97, "r²SCAN+rVV10": -3.12, "optB88-vdW": -3.06, "RPBE": -1.82}}, "rise_from_the_clean_face_eV": {"rev-vdW-DF2": 1.74, "r²SCAN+rVV10": 1.77, "optB88-vdW": 1.68, "RPBE": 1.67, "range": "0.10 eV, 6% of their mean size (0.09 eV without RPBE)", "signs": "agree"}, "entrance": "PET-MAD pressed the molecule through the layer onto the slab and lifted it off in several ways, and DFT relaxed only the highest point of the lowest one or two, with the height of its centre held and springs that keep its bonds from stretching far, which can raise it. A point whose layer then moved by over 0.8 Å is passed over, so the easiest way in may be lower. It lay 3.0 Å from the slab, and at -0.19 eV against the free molecule in rev-vdW-DF2. So no clear barrier over the gas was seen, but the potential may hide one further in. In rev-vdW-DF2 it takes 1.1 eV/Å to hold it there, so it's on a steep slope, and the top lies elsewhere. The layer moved by up to 0.3 Å in that relaxation, so a point further in may lie higher.", "in_rev-vdW-DF2": {"bonded": "it lies clear of the slab; Sc to a spectator's C (×2); Sc to a spectator's H (×2)", "bonded_on_the_clean_face": "Sc to 3 Al; Cl to 1 Sc (×3)", "bonds_to_the_slab_Å": "none, and the nearest contact is 4.29 Å", "own_bonds_Å": {"Sc1–Cl2": 2.33, "Sc1–Cl3": 2.31, "Sc1–Cl4": 2.32}, "bader_charge_e": -0.14, "bader_charges_e": {"Sc1": 1.84, "Cl2": -0.67, "Cl3": -0.65, "Cl4": -0.66}, "work_function_eV": {"the_layer_alone": 3.27, "with_it": 4.71}, "wavenumbers_cm-1": "36 42 58 68 71 83 103 114 192 332 404 426", "to_the_nearest_spectators_Å": ["Sc1–C(l) 2.42", "Sc1–C(l) 2.66", "Sc1–H(l) 2.21", "Sc1–H(l) 2.29", "Cl2–H(l) 2.76", "Cl2–H(l) 2.82"], "structure_Å": "Sc1 0.00 0.00 4.43; Cl2 -0.70 -2.18 4.00; Cl3 2.00 0.02 5.60; Cl4 -1.78 1.34 5.07; C(l) 0.55 0.59 2.16; C(l) 0.82 1.94 2.81; H(l) 0.74 2.02 3.93; H(l) 1.20 -0.24 2.50; H(l) -0.10 -4.17 2.18; H(l) -2.23 -3.34 1.94"}, "notes": ["ScCl3* is bound differently on the clean face (Sc to 3 Al; Cl to 1 Sc (×3)), so the two faces' values are of unlike states."], "run_times": ["a search for a fragment's layers with the learned potential PET-MAD (162 atoms): 6,647 s on 16 vCPUs (AMD EPYC).", "anneals by molecular dynamics, and relaxations with a learned potential, and not DFT (106 atoms): 61 s on one shared H100.", "relaxations with a learned potential, and not DFT, 2 runs (106 to 110 atoms): 2 to 3 s each on one shared H100.", "rev-vdW-DF2 relaxation of a slab in our DFT code, 9 runs (106 to 110 atoms): 72 to 380 s each on 16 vCPUs (AMD EPYC, Intel Xeon).", "rev-vdW-DF2 single point on a slab in our DFT code, with a search for lower electronic states, 4 runs (106 to 110 atoms): 17 to 234 s each on 16 vCPUs (AMD EPYC).", "a search for a fragment's poses with the learned potential PET-MAD (68 atoms): 501 s on 16 vCPUs (AMD EPYC).", "a search for a fragment's poses among spectators with the learned potential PET-MAD (110 atoms): 1,021 s on 16 vCPUs (Intel Xeon).", "r²SCAN+rVV10 single point on a slab in our DFT code, with a search for lower electronic states, 3 runs (106 to 110 atoms): 70 to 110 s each on 16 vCPUs (AMD EPYC).", "optB88-vdW single point on a slab in our DFT code, with a search for lower electronic states, 3 runs (106 to 110 atoms): 49 to 97 s each on 16 vCPUs (AMD EPYC, Intel Xeon).", "RPBE single point on a slab in our DFT code, with a search for lower electronic states, 3 runs (106 to 110 atoms): 29 to 136 s each on 16 vCPUs (AMD EPYC, Intel Xeon).", "rev-vdW-DF2 force constants of an adsorbate by finite differences in our DFT code (110 atoms): 252 s on 16 vCPUs (AMD EPYC).", "rev-vdW-DF2 relaxation with a molecule's height held in our DFT code, with the learned potential PET-MAD choosing the steps, 2 runs (110 atoms): 164 to 515 s each on 16 vCPUs (Intel Xeon)."]}